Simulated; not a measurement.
{"formula": "TiW3", "space_group": "P4/mmm", "property": "electron–phonon coupling and superconductivity", "method": {"name": "Harmonic phonons and their coupling to the electrons by linear response in PBEsol, with spin–orbit coupling, and then the isotropic Eliashberg equations, with an assumed μ* of 0.13, the conventional value (arXiv:cond-mat/9604124), which we take at the phonons' root mean square energy", "program": "dft", "known_error": "In our tests on 11 heavy superconductors it gave 0.4 to 3.4 times the measured transition temperatures, and typically 0.8 times."}, "notes": ["The mesh of phonons stands for a supercell 13 Å wide. The electrons' smearing of 0.4 eV, with which the phonons were calculated, can hide a weak charge-density wave. For the sums over the Fermi surface, the phonons and their coupling were interpolated onto a much denser mesh.", "With an eighth of the points on the mesh for the Fermi surface, λ comes out within 1%, and the transition within 0.1 K. The full mesh's density of states is within 3% of the converged one. The phonons' own mesh wasn't refined. At q = (0.5, 0, 0), q = (0.5, 0, 0.5), q = (0.5, 0.5, 0) and q = (0.5, 0.5, 0.5) in the reciprocal axes of the cell that is given, where a distortion would double the primitive cell, the phonons are merely interpolated, so an instability there could be missed.", "Our own script gets the gap at 0 K, which is Δ and not 2Δ, from the isotropic transition by Mitrović's fit, the coherence length from that gap, and the penetration depth from λ and the plasma energy, as means over directions for a crystal without defects.", "It's in PBEsol since we don't run r²SCAN's linear response with spin–orbit coupling."], "caution": "Some of these results are doubtful; see the notes after them.", "values": {"electron_phonon_coupling_lambda": 0.41, "lambda_by_the_element_that_moves": {"Ti": 0.11, "W": 0.3}, "three_lowest_branches_share_of_lambda_percent": 34, "most_strongly_coupled_share_of_the_zone_that_gives_half_of_lambda_percent": 42, "superconducting_temperature_K": 0.41, "superconducting_temperature_at_other_mu_star_K": {"0.10": 0.93, "0.16": 0.14}, "superconducting_temperature_anisotropic_K": 0.49, "superconducting_temperature_by_mcmillans_formula_K": 0.48, "superconducting_temperature_by_allen_and_dynes_formula_K": 0.49, "superconducting_gap_meV": 0.062, "london_penetration_depth_nm": 34, "coherence_length_nm": 1400, "sommerfeld_coefficient_with_phonon_enhancement_mJ_per_K2_per_mol_of_formula_units": 12, "states_of_both_spins_at_fermi_level_per_eV_per_atom": 0.87, "plasma_energy_eV": 6.8, "root_mean_square_fermi_speed_1e6_m_per_s": 0.57, "coupling_weighted_logarithmic_mean_phonon_energy_meV": 19, "coupling_weighted_root_mean_square_phonon_energy_meV": 23, "lambda_times_mean_square_phonon_energy_meV2": 210, "phonon_energy_below_which_half_of_lambda_lies_meV": 18, "highest_phonon_energy_meV": 37}, "structure": {"cell": {"a": 4.479, "c": 3.147}, "sites": [["Ti", "1a", 0, 0, 0], ["W", "1c", 0.5, 0.5, 0], ["W", "2e", 0, 0.5, 0.5]], "relaxed_in": "r²SCAN", "starting_structure": "a calculated one from the Alexandria database"}, "ground_state": {"method": "r²SCAN", "program": "dft", "energy_above_hull_meV_per_atom": 59, "magnetic_order": "none"}, "notes_on_the_results": {"notes": ["The values aren't for the structure given, but for the one to which it relaxes again in PBEsol without spin–orbit coupling, where its volume is 1.7% smaller.", "The anisotropic transition temperature is from equations that let the gap vary over the Fermi surface, and follow the density of states away from the Fermi level. At a quarter of that temperature, the middle 90% of the states at the Fermi level have gaps of 0.054 to 0.090 meV, a spread of 50% of their mean. With a transition under 1 K, that spread is unsure, and isn't among the values.", "The remaining notes are on the crystal's structure and ground state.", "Another structure of this formula, one built by analogy with a form of TiMo₃, in space group Immm, lies 36 meV per atom below the crystal."]}, "run_times": {"this_property": ["PBEsol single point (4 atoms, 175 k-points): 4 s on 4 vCPUs (Intel Xeon).", "PBEsol relaxation, 2 runs (4 atoms): 12 s (588 k-points, 6 steps) and 35 s (3,388 k-points, 7 steps) on 4 vCPUs (Intel Xeon).", "PBEsol+SOC DFPT electron–phonon coupling with its ground state, Boltzmann resistivity and Eliashberg equations (4 atoms, 972 k-points, 36-point q-mesh, 18,432-point fine k- and q-mesh): 17 min on 60 vCPUs (Intel Xeon).", "Together these used 17 vCPU-hours."]}}